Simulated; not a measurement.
{"formula": "Ca4Cu3Ge", "space_group": "Pmm2", "property": "relaxed structure and formation energy", "method": {"name": "r²SCAN", "program": "dft", "known_error": "On alloys and other crystals with few anions or none in our tests, it missed measured formation enthalpies by 0.05 eV per atom and volumes by 1.5% on average. Its competing phases and elements may have used any of our builds. Put on one zero, their energies agreed within 0.13 meV per atom in nine of ten, but about one magnetic run in fifty ended in another state."}, "notes": ["A learned potential took the relaxation's first steps, and DFT finished it. No distortion of lower symmetry was looked for, except any that an order of spins or orbitals brings, so the crystal may be unstable against one.", "The hull is built from a list of measured and predicted phases of these elements, in the same method. Most of those were relaxed by a learned potential and then loosely by DFT, which in a few left the potential's cell as it was.", "In our tests the cohesive energies of 22 transition metals missed by 0.4 eV per atom on average, and a compound carries its elements' errors in proportion.", "The states at the Fermi level are averaged over about 0.1 eV.", "A label such as Ca1 counts that element's sites, in the structure's order.", "The formation energy is relative to fcc Ca, fcc Cu and diamond Ge.", "Our list of phases has no other structure of this formula, so none was compared."], "values": {"formation_energy_eV_per_atom": -0.263, "energy_above_hull_meV_per_atom": 77, "cohesive_energy_eV_per_atom": 3.25, "band_gap_eV": 0.0, "states_at_fermi_level_per_eV_per_atom": 0.51, "unenhanced_sommerfeld_coefficient_mJ_per_K2_per_mol_of_atoms": 1.2, "density_g_per_cm3": 3.64, "volume_Å3_per_atom": 24.16, "magnetic_order": "none", "dimensions_of_bonding": 3, "is_polar": true, "nearest_neighbours_Å": {"Cu–Cu": 2.41, "Cu–Ge": 2.41, "Ca–Cu": 2.96, "Ca–Ge": 3.0}, "neighbours": {"Ca1": "3 Cu (2 at 2.96 and 1 at 3.16 Å), 4 Ge at 3.18 Å and 6 Ca (2 at 3.61 and 4 at 3.79 Å)", "Ca2": "7 Cu (2 at 2.99, 1 at 3.13 and 4 at 3.20 Å) and 6 Ca (2 at 3.66 and 4 at 3.77 Å)", "Ca3": "2 Ge at 3.00 Å, 5 Cu (1 at 3.12 and 4 at 3.20 Å) and 6 Ca (2 at 3.61 and 4 at 3.77 Å)", "Ca4": "6 Cu (2 at 3.00 and 4 at 3.20 Å), 1 Ge at 3.10 Å and 6 Ca (2 at 3.66 and 4 at 3.79 Å)", "Cu1 and Cu3": "2 Cu at 2.41 Å (125° apart) and 7 Ca at 2.99 to 3.20 Å", "Cu2": "2 Ge at 2.41 Å (125° apart) and 7 Ca (2 at 2.96, 1 at 3.13 and 4 at 3.20 Å)", "Ge": "2 Cu at 2.41 Å (125° apart) and 7 Ca (2 at 3.00, 1 at 3.10 and 4 at 3.18 Å)"}, "lowest_mixture_of_other_formulas": [{"formula": "CaCu", "space_group": "P2_1/m", "share_of_atoms": 0.438, "formation_energy_eV_per_atom": -0.108, "structure_is_from": "the Materials Project"}, {"formula": "Ca2Ge", "space_group": "Pnma", "share_of_atoms": 0.375, "formation_energy_eV_per_atom": -0.723, "structure_is_from": "the Materials Project"}, {"formula": "CaCu5", "space_group": "P6/mmm", "share_of_atoms": 0.188, "formation_energy_eV_per_atom": -0.115, "structure_is_from": "the Materials Project"}], "energy_above_that_mixture_meV_per_atom": 77}, "structure": {"cell": {"a": 4.271, "b": 4.39, "c": 10.306}, "sites": [["Ca", "1a", 0, 0, 0], ["Ca", "1b", 0, 0.5, 0.4958], ["Ca", "1c", 0.5, 0, 0.2823], ["Ca", "1d", 0.5, 0.5, 0.784], ["Cu", "1a", 0, 0, 0.6934], ["Cu", "1b", 0, 0.5, 0.1924], ["Cu", "1c", 0.5, 0, 0.5853], ["Ge", "1d", 0.5, 0.5, 0.0845]], "relaxed_in": "r²SCAN", "before_relaxation": {"source": "a calculated one from the Alexandria database", "space_group": "Pmm2", "cell": {"a": 4.269, "b": 4.36, "c": 10.547}, "sites": [["Ca", "1a", 0, 0, 0], ["Ca", "1b", 0, 0.5, 0.4966], ["Ca", "1c", 0.5, 0, 0.2809], ["Ca", "1d", 0.5, 0.5, 0.7839], ["Cu", "1a", 0, 0, 0.6978], ["Cu", "1b", 0, 0.5, 0.196], ["Cu", "1c", 0.5, 0, 0.581], ["Ge", "1d", 0.5, 0.5, 0.0813]]}}, "notes_on_the_results": {"notes": ["No lower state came from starting with parallel or opposed spins. The first, coarse run had moments, which died in the relaxation."]}, "run_times": {"relaxation_and_ground_state": ["The learned potential PET-MAD, first guess at the structure, which DFT may not use (8 atoms): 14 s on 4 vCPUs (AMD EPYC).", "r²SCAN single point, 11 runs (8 atoms): from 13 s (168 k-points, light settings) to 46 s (168 k-points, spin-polarised, light settings) on 4 vCPUs (AMD EPYC), summing to 6.2 min.", "r²SCAN relaxation (8 atoms, 196 k-points, spin-polarised, 5 steps): 43 s on 16 vCPUs (AMD EPYC).", "r²SCAN single point with band energies (8 atoms, 252 k-points, bands at 225 k-points): 15 s on 16 vCPUs (AMD EPYC).", "Together these used 41 vCPU-minutes."]}}